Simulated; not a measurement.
{"formula": "BaAgAu10", "space_group": "Pmmm", "property": "relaxed structure and formation energy", "method": {"name": "r²SCAN", "program": "dft", "known_error": "On alloys and other crystals with few anions or none in our tests, it missed measured formation enthalpies by 0.05 eV per atom and volumes by 1.5% on average. Its competing phases and elements may have used any of our builds. Put on one zero, their energies agreed within 0.13 meV per atom in nine of ten, but about one magnetic run in fifty ended in another state."}, "notes": ["A learned potential took the relaxation's first steps, and DFT finished it. No distortion of lower symmetry was looked for, except any that an order of spins or orbitals brings, so the crystal may be unstable against one.", "The values with spin–orbit coupling rest on a further run, with no atom moved. All the others leave it out.", "The hull is built from a list of measured and predicted phases of these elements, in the same method. Most of those were relaxed by a learned potential and then loosely by DFT, which in a few left the potential's cell as it was.", "In our tests the cohesive energies of 22 transition metals missed by 0.4 eV per atom on average, and a compound carries its elements' errors in proportion.", "The states at the Fermi level are averaged over about 0.1 eV.", "A label such as Au1 counts that element's sites, in the structure's order.", "The formation energy is relative to bcc Ba, fcc Ag and fcc Au.", "Our list of phases has no other structure of this formula, so none was compared."], "structure": {"cell": {"a": 4.666, "b": 5.565, "c": 9.701}, "sites": [["Ba", "1a", 0, 0, 0], ["Ag", "1g", 0, 0.5, 0.5], ["Au", "1d", 0.5, 0, 0.5], ["Au", "1f", 0.5, 0.5, 0], ["Au", "2q", 0, 0, 0.3481], ["Au", "2r", 0, 0.5, 0.2027], ["Au", "4v", 0.5, 0.2471, 0.2492]], "relaxed_in": "r²SCAN", "before_relaxation": {"source": "a calculated one from the Alexandria database", "space_group": "Pmmm", "cell": {"a": 4.741, "b": 5.578, "c": 9.829}, "sites": [["Ba", "1a", 0, 0, 0], ["Ag", "1g", 0, 0.5, 0.5], ["Au", "1d", 0.5, 0, 0.5], ["Au", "1f", 0.5, 0.5, 0], ["Au", "2q", 0, 0, 0.3482], ["Au", "2r", 0, 0.5, 0.2028], ["Au", "4v", 0.5, 0.2474, 0.2496]]}}, "values": {"formation_energy_eV_per_atom": -0.23, "energy_above_hull_meV_per_atom": 36, "cohesive_energy_eV_per_atom": 3.49, "band_gap_eV": 0.0, "states_at_fermi_level_per_eV_per_atom": 0.24, "unenhanced_sommerfeld_coefficient_mJ_per_K2_per_mol_of_atoms": 0.58, "density_g_per_cm3": 14.6, "volume_Å3_per_atom": 20.99, "magnetic_order": "none", "formation_energy_with_spin_orbit_eV_per_atom": -0.232, "band_gap_with_spin_orbit_eV": 0.0, "states_at_fermi_level_with_spin_orbit_per_eV_per_atom": 0.25, "dimensions_of_bonding": 3, "is_polar": false, "nearest_neighbours_Å": {"Au–Au": 2.75, "Ag–Au": 2.88, "Ba–Au": 3.38}, "neighbours": {"Ba": "18 Au (2 at 3.38, 4 at 3.41 and 12 at 3.63 Å)", "Ag": "18 Au (6 at 2.88 to 3.15 and 12 at 3.63 to 3.65 Å)", "Au1": "8 Au (4 at 2.76 and 4 at 2.79 Å) and 4 Ag at 3.63 Å [distorted icosahedron]", "Au2": "8 Au (4 at 2.80 and 4 at 3.05 Å) and 4 Ba at 3.63 Å", "Au3": "9 Au at 2.76 to 3.12 Å, 2 Ag at 3.15 Å and 1 Ba at 3.38 Å", "Au4": "8 Au (4 at 2.76, 2 at 3.05 and 2 at 3.12 Å), 1 Ag at 2.88 Å and 2 Ba at 3.41 Å", "Au5": "8 Au at 2.75 to 2.87 Å, 2 Ba at 3.63 Å and 2 Ag at 3.65 Å [distorted icosahedron]"}, "lowest_mixture_of_other_formulas": [{"formula": "Ba2Au17", "space_group": "R-3m", "share_of_atoms": 0.452, "formation_energy_eV_per_atom": -0.313, "structure_is_from": "Alexandria"}, {"formula": "AgAu3", "space_group": "Pm-3m", "share_of_atoms": 0.333, "formation_energy_eV_per_atom": -0.06, "structure_is_from": "the Materials Project"}, {"formula": "BaAu5", "space_group": "P6/mmm", "share_of_atoms": 0.214, "formation_energy_eV_per_atom": -0.486, "structure_is_from": "the Materials Project"}], "energy_above_that_mixture_meV_per_atom": 36}, "notes_on_the_results": {"notes": ["No lower state came from starting with parallel spins."]}, "run_times": {"relaxation_and_ground_state": ["The learned potential PET-MAD, first guess at the structure, which DFT may not use (12 atoms): 10 s on 4 vCPUs (AMD EPYC).", "r²SCAN single point, 4 runs (12 atoms): from 19 s (144 k-points, light settings) to 47 s (144 k-points, spin-polarised, light settings) on 4 vCPUs (Intel Xeon), summing to 2.2 min.", "r²SCAN single point (12 atoms, 378 k-points): 20 s on 16 vCPUs (Intel Xeon).", "r²SCAN relaxation, 2 runs (12 atoms): 13 s (144 k-points, 5 steps) and 17 s (378 k-points, 4 steps) on 16 vCPUs (Intel Xeon).", "r²SCAN single point with band energies (12 atoms, 180 k-points, bands at 170 k-points): 24 s on 16 vCPUs (Intel Xeon).", "r²SCAN single point with density of states (12 atoms, 96 k-points, 768-point k-mesh for the density of states): 22 s on 16 vCPUs (Intel Xeon).", "r²SCAN+SOC single point with density of states (12 atoms, 96 k-points, 768-point k-mesh for the density of states): 92 s on 16 vCPUs (Intel Xeon).", "Together these used 60 vCPU-minutes."]}}